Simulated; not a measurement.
{"material": "amorphous Si₃N₄", "defect": "Sr in place of Si", "method": "These results are calculated by density functional theory, in the hybrid HSE06 unless a key names another functional. The film is modelled by 6 periodic cells, with no surface, which were chosen from 32 for a low energy, a wide gap and few dangling bonds. First learned NEP potentials quenched them from the melt at about 20 K/ps and a chosen density, with springs against gas molecules, and the learned PET-MAD-S 1.6 annealed those. r²SCAN then aged each by keeping whichever of over 100 local disturbances lowered it, and r²SCAN+rVV10 relaxed it to zero stress. Plain r²SCAN then relaxed its atoms once more. Each site is a random Si atom of a cell. The film only relaxes about the defect, and isn't melted or annealed with it, so an impurity that was there during growth may be bonded otherwise. Our plane-wave PAW DFT code relaxed each charge at fixed volume and spin, first in r²SCAN (500 eV) from distorted starts and from the neighbouring charges' structures, and then in HSE06 (450 eV) from the best of those, at Γ. Spin–orbit coupling and zero-point motion are left out. Charged cells have Kumagai and Oba's correction, and vertical levels that of Gake et al., both in our own code, with the film's dielectric constants from perturbation theory in r²SCAN, at Γ in one to three of its cells.", "known_error": "In our tests, mostly on vacancies, H and main-group guests in oxides and nitrides, a site's thermodynamic level in HSE06 moved by 0.05 eV in VASP at the same structures (root mean square), by 0.2 in a cell four times as large, and by 0.2 with 60% more starts, which moved a mean of six sites by 0.1. Most hardly moved, and a few by 1 eV or more. Those starts moved HSE06's vertical levels by 0.4 eV, and formation energies in both HSE06 and r²SCAN by 0.2, apart from two sites in Si₃N₄. Where we compared them, HSE06's gaps of such cells lay from about 1.5 eV under measured ones (SiO₂ and AlN) to about 1 over (Nb₂O₅), so whether a level near an edge is in a real film's gap isn't settled.", "check_against_measurements": "We found no measured level of an identified defect in an amorphous nitride. In HSE06, eleven vertical levels in amorphous oxides were 0.9 eV from measured absorption, photoemission and detrapping energies (root mean square), which misses our bar of 0.6, though an absorption also has the attraction that these leave out. The error in a change was 1.2 eV, against 2.1 for predicting none. HSE06's thermodynamic levels in two silicate glasses failed against redox potentials in melts: under 80% of pairs were in order, and changes were worse than predicting none. A melt compensates each charge and these cells don't, and the errors follow the defect's charge, by about 1 eV for each unit.", "definitions": "A level is the Fermi level at which two relaxed charges are equal in energy, whatever barrier lies between them. A vertical level keeps the atoms of its first charge, and has no attraction between electron and hole. Each method's edges are its own highest filled and lowest empty levels of the same cell with nothing added. They can be tail states, and they and the film's own traps can lie on the miscoordinated atoms that a fast quench leaves. U is the level at which a charge gains an electron less that at which it loses one. It is given only at sites where every carrier is on or beside the defect, and the spin on the Sr changes in both steps with no bond between anions made or broken, so its mean needn't be the difference of the mean levels. A carrier counts as spread if under about half of it lies in a sphere of 15 atoms' volume. So small a cell can't hold a shallow, hydrogen-like state. A state with no unpaired electron is spin-restricted. Each method has its own state of each charge, which is the lowest that it found, except that one with a spread carrier has to be 0.7 eV lower to count, and one with a carrier trapped elsewhere 0.5 eV. Charges that weren't tried can be lower, as the film itself can trap further carriers. A bond is any contact within 0.45 Å of the covalent radii's sum that no third atom bridges at over 80°. Formation energies have the Fermi level at the method's own valence edge, and exchange atoms with fcc Sr and Si. They leave out what the glass itself gained, where undoing the defect shows a gain. If the Sr held all the change, its formal valence would be the charge plus 4. An atom's spin or share is that in its Voronoi cell.", "charges_tried": ["0", "−1", "−2"], "site": "2 of 6", "place_angstrom": [6.99, 10.07, 0.37], "bonds_of_the_Si_that_was_there_in_r2scan": "N at 1.70, N at 1.73, N at 1.73, N at 1.87 Å", "the_host_cells_atoms_by_number_of_bonds_in_r2scan": {"N": {"2": 1, "3": 60, "4": 3}, "Si": {"4": 46, "5": 2}}, "structure_before_relaxing_made_from_the_r2scan_host": {"lattice_angstrom": [[10.619, -0.158, -0.106], [-0.158, 10.69, -0.141], [-0.106, -0.141, 10.479]], "positions_angstrom": {"N1": [0.55, 4.46, 7.62], "N2": [4.6, 6.64, 1.6], "N3": [0.06, 0.04, 9.48], "N4": [8.17, 7.61, 5.54], "N5": [5.01, 1.41, 7.91], "N6": [9.99, 6.92, 7.73], "N7": [3.79, 0.19, 2.84], "N8": [1.54, 6.43, 2.78], "N9": [5.34, 2.45, 2.53], "N10": [9.63, 4.79, 9.61], "N11": [8.57, 9.39, 0.23], "N12": [2.85, 2.61, 3.83], "N13": [8.96, 4.4, 1.33], "N14": [6.06, 8.9, 1.23], "N15": [9.39, 5.34, 3.94], "N16": [0.97, 1.73, 7.36], "N17": [8.9, 1.53, 7.37], "N18": [7.3, 2.91, 9.3], "N19": [1.65, 4.62, 5.12], "N20": [2.07, 8.1, 8.61], "N21": [0.48, 9.07, 1.73], "N22": [0.34, 3.34, 2.8], "N23": [2.88, 5.61, 7.9], "N24": [4.03, 3.67, 6.18], "N25": [1.42, 6.94, 6.08], "N26": [4.28, 9.87, 5.14], "N27": [3.47, 9.45, 0.34], "N28": [5.15, 1.53, 4.97], "N29": [1.36, 10.52, 4.1], "N30": [-0.05, 8.21, 4.43], "N31": [8.09, 2.64, 3.16], "N32": [10.11, 2.69, 4.92], "N33": [9.4, 1.93, 0.3], "N34": [3.03, 3.09, 8.62], "N35": [6.72, 2.96, 6.47], "N36": [8.3, 8.12, 2.8], "N37": [1.63, 1.11, 1.49], "N38": [6.93, 7.29, 7.66], "N39": [3.98, 5.3, 3.74], "N40": [2.85, 8.22, 4.15], "N41": [4.43, 7.19, 9.51], "N42": [4.89, 9.41, 8.45], "N43": [5.58, 4.73, 8.1], "N44": [5.77, 7.71, 4.06], "N45": [2.2, 6.57, 0.4], "N46": [4.1, 1.62, 0.25], "N47": [9.72, 0.06, 5.54], "N48": [6.36, 5.55, 5.37], "N49": [7.35, 0.08, 9.34], "N50": [6.81, -0.2, 6.52], "N51": [6.74, 5.3, 2.7], "N52": [0.83, 9.57, 6.78], "N53": [9.88, 0.44, 2.74], "N54": [7.0, 0.95, 1.13], "N55": [2.98, 3.95, 1.55], "N56": [4.83, 7.48, 6.45], "N57": [7.17, 5.92, -0.07], "N58": [9.87, 6.99, 0.83], "N59": [8.34, 4.55, 7.32], "N60": [5.41, 4.22, 0.36], "N61": [8.78, 9.35, 7.65], "N62": [2.68, 0.18, 8.81], "N63": [6.59, 10.54, 3.47], "N64": [0.72, 2.88, 10.04], "Si65": [0.19, 9.79, 5.16], "Si66": [4.62, 8.1, 0.63], "Si67": [0.58, 10.62, 2.52], "Si68": [3.36, 0.32, 1.18], "Si69": [1.91, 2.86, 2.38], "Si70": [5.16, 2.37, 6.41], "Si71": [6.01, 0.01, 8.06], "Si72": [3.22, 4.07, 4.69], "Si73": [8.54, 7.73, 7.23], "Si74": [5.89, 0.03, 5.09], "Si75": [6.84, 1.52, 2.72], "Si76": [4.31, 8.19, 5.04], "Si77": [7.69, 1.59, 10.31], "Si78": [8.51, -0.06, 6.72], "Si79": [5.98, 5.63, 1.19], "Si80": [5.6, 5.83, 3.87], "Si81": [3.21, 9.35, 9.07], "Si82": [0.13, 4.29, 4.31], "Si83": [1.45, 7.29, 4.33], "Si84": [6.7, 8.83, 2.92], "Si85": [3.69, 1.57, 9.02], "Si86": [9.71, 1.98, 3.33], "Si87": [8.93, 9.93, 9.21], "Si88": [9.95, 3.58, 0.15], "Si89": [8.23, 4.39, 2.87], "Si90": [1.65, 5.39, 6.66], "Si91": [4.47, 3.08, 1.15], "Si92": [3.94, 4.32, 7.79], "Si93": [1.3, 3.11, 8.44], "Si94": [10.22, 1.64, 6.21], "Si95": [4.25, 1.71, 3.57], "Si96": [9.39, 8.5, 1.46], "Si97": [3.05, 5.73, 2.02], "Si98": [9.09, 7.19, 4.14], "Si99": [6.51, 7.19, 5.89], "Si100": [0.37, 1.46, 0.15], "Si101": [1.14, 0.17, 8.07], "Si102": [8.85, 5.76, 0.32], "Si103": [7.93, 2.86, 7.65], "Si104": [2.77, 6.66, 9.3], "Si105": [0.94, 7.31, 1.36], "Si106": [5.31, 7.75, 8.09], "Si107": [6.71, 4.64, 6.7], "Si108": [2.96, 9.94, 4.0], "Si109": [6.38, 4.36, 9.57], "Si110": [0.9, 7.96, 7.35], "Si111": [9.78, 5.19, 8.0], "Sr112": [6.99, 10.07, 0.37]}}, "gap_in_hse06_ev": 4.48, "gap_in_r2scan_ev": 3.59, "levels": [{"charges": "0/−1", "above_valence_edge_in_hse06_ev": 1.3, "below_conduction_edge_in_hse06_ev": 3.18, "above_valence_edge_in_r2scan_ev": 0.45, "notes_on_hse06": ["Here the spin changes on the atoms beside the Sr, and hardly on the Sr itself."]}, {"charges": "−1/−2", "above_valence_edge_in_hse06_ev": 1.57, "below_conduction_edge_in_hse06_ev": 2.91, "above_valence_edge_in_r2scan_ev": 1.01, "notes_on_hse06": ["Here the spin changes on the atoms beside the Sr, and hardly on the Sr itself."]}], "vertical_levels": [{"from_charge": "−1", "to_charge": "−2", "above_valence_edge_in_hse06_ev": 2.79, "below_conduction_edge_in_hse06_ev": 1.68}], "states_in_hse06": [{"charge": "0", "unpaired_electrons": 0, "carriers": "on or beside the defect", "lowest_of_the_charges_tried_at_fermi_levels": "below 1.30 eV", "formation_energy_in_r2scan_ev": 3.52, "bonds_of_the_added_Sr": "N at 2.33, N at 2.45, N at 2.68, N at 2.76, N at 2.77, N at 2.79, N at 2.83 Å", "new_bonds_between_anions": ["N2–N14 at 1.51 Å"], "other_minima": [{"uncorrected_energy_over_this_in_hse06_ev": 0.12, "unpaired_electrons": 0}, {"uncorrected_energy_over_this_in_hse06_ev": 0.4, "unpaired_electrons": 2, "carriers": "some trapped elsewhere in the film"}], "unpaired_electrons_tried_in_either_method": [0, 2], "starts": {"HSE06": 3, "r²SCAN": 26}, "largest_force_ev_per_angstrom": 0.043, "relaxed_positions_of_atoms_that_moved_over_0.15_angstrom": {"N2": [4.19, 7.1, 1.89], "N9": [5.19, 2.77, 2.58], "N14": [5.65, 7.4, 1.72], "N20": [2.16, 8.17, 8.34], "N23": [2.89, 5.58, 7.73], "N24": [4.09, 3.53, 6.16], "N25": [1.27, 6.88, 6.01], "N27": [3.41, 9.56, 0.25], "N28": [5.32, 1.44, 4.84], "N31": [8.14, 2.83, 3.24], "N36": [8.27, 7.86, 2.77], "N39": [4.03, 5.2, 3.85], "N44": [5.69, 7.44, 4.31], "N45": [2.16, 6.97, 0.17], "N46": [4.02, 1.76, 0.26], "N48": [6.37, 5.43, 5.51], "N49": [7.44, 0.25, 9.19], "N54": [6.83, 1.46, 1.07], "N55": [2.9, 4.1, 1.62], "N57": [7.33, 5.93, -0.12], "N60": [5.38, 4.51, 0.46], "N63": [6.44, 9.93, 3.37], "Si66": [3.63, 7.85, 0.5], "Si70": [5.25, 2.23, 6.35], "Si72": [3.23, 3.92, 4.74], "Si74": [5.95, -0.16, 4.94], "Si75": [6.8, 2.28, 2.43], "Si76": [4.25, 8.15, 5.18], "Si79": [6.28, 5.83, 1.23], "Si80": [5.67, 5.66, 4.03], "Si81": [3.23, 9.42, 8.93], "Si84": [6.61, 8.3, 3.11], "Si87": [8.78, 9.92, 9.28], "Si89": [8.4, 4.53, 2.9], "Si91": [4.38, 3.3, 1.12], "Si97": [3.12, 5.71, 2.44], "Si104": [2.73, 6.7, 9.0], "Sr112": [6.16, 9.89, 0.62]}}, {"charge": "−1", "unpaired_electrons": 1, "carriers": "on or beside the defect", "lowest_of_the_charges_tried_at_fermi_levels": "above 1.30 eV and below 1.57 eV", "formation_energy_in_r2scan_ev": 3.97, "correction_included_in_hse06_ev": 0.09, "bonds_of_the_added_Sr": "N at 2.31, N at 2.44, N at 2.51, N at 2.61, N at 2.73, N at 2.81, N at 2.85 Å", "atoms_with_most_spin": [{"atom": "N14", "spin": 0.69, "from_the_added_atom_angstrom": 2.4, "bonds": "Si at 1.82, Si at 1.90, Si at 2.13, Sr at 2.44 Å"}, {"atom": "N2", "spin": 0.21, "from_the_added_atom_angstrom": 4.2, "bonds": "Si at 1.72, Si at 1.72, Si at 1.82 Å"}], "other_minima": [{"uncorrected_energy_over_this_in_hse06_ev": 0.36, "unpaired_electrons": 1, "carriers": "some trapped elsewhere in the film"}, {"uncorrected_energy_over_this_in_hse06_ev": 2.24, "unpaired_electrons": 1, "carriers": "some trapped elsewhere in the film"}], "unpaired_electrons_tried_in_either_method": [1], "starts": {"HSE06": 4, "r²SCAN": 14}, "largest_force_ev_per_angstrom": 0.041, "relaxed_positions_of_atoms_that_moved_over_0.15_angstrom": {"N2": [4.3, 6.41, 1.68], "N9": [5.15, 2.75, 2.6], "N14": [5.91, 7.82, 1.48], "N20": [2.17, 8.15, 8.39], "N24": [4.05, 3.51, 6.21], "N28": [5.28, 1.45, 4.88], "N31": [8.11, 2.89, 3.25], "N36": [8.34, 7.91, 2.79], "N39": [3.95, 5.16, 3.91], "N44": [5.7, 7.47, 4.18], "N45": [2.27, 7.01, 0.24], "N49": [7.45, 0.28, 9.19], "N54": [6.81, 1.64, 1.0], "N55": [2.85, 3.94, 1.62], "N60": [5.37, 4.37, 0.38], "N63": [6.51, 10.02, 3.4], "Si66": [3.97, 7.72, 0.62], "Si70": [5.23, 2.24, 6.38], "Si72": [3.18, 3.89, 4.79], "Si74": [5.96, -0.13, 4.95], "Si75": [6.77, 2.37, 2.4], "Si79": [5.99, 5.93, 1.2], "Si80": [5.6, 5.68, 3.96], "Si84": [6.68, 8.41, 3.02], "Si87": [8.78, 9.93, 9.29], "Si89": [8.33, 4.6, 2.87], "Si91": [4.37, 3.22, 1.1], "Si97": [3.04, 5.52, 2.43], "Si104": [2.76, 6.7, 9.08], "Sr112": [6.14, 10.09, 0.62]}}, {"charge": "−2", "unpaired_electrons": 0, "lowest_of_the_charges_tried_at_fermi_levels": "above 1.57 eV", "formation_energy_in_r2scan_ev": 4.97, "correction_included_in_hse06_ev": 0.57, "bonds_of_the_added_Sr": "N at 2.33, N at 2.37, N at 2.52, N at 2.58, N at 2.74, N at 2.81, N at 2.83 Å", "other_minima": [{"uncorrected_energy_over_this_in_hse06_ev": 0.22, "unpaired_electrons": 0}], "unpaired_electrons_tried_in_either_method": [0], "starts": {"HSE06": 3, "r²SCAN": 10}, "largest_force_ev_per_angstrom": 0.008, "relaxed_positions_of_atoms_that_moved_over_0.15_angstrom": {"N2": [4.29, 6.33, 1.71], "N9": [5.15, 2.74, 2.6], "N12": [2.8, 2.47, 3.89], "N14": [5.92, 7.91, 1.39], "N18": [7.4, 3.04, 9.25], "N20": [2.18, 8.15, 8.42], "N24": [4.05, 3.51, 6.22], "N28": [5.28, 1.45, 4.89], "N31": [8.1, 2.89, 3.25], "N36": [8.32, 7.92, 2.77], "N39": [3.92, 5.14, 3.91], "N44": [5.69, 7.48, 4.17], "N45": [2.26, 6.98, 0.28], "N49": [7.47, 0.29, 9.17], "N54": [6.82, 1.68, 0.98], "N55": [2.83, 3.9, 1.62], "N63": [6.49, 10.02, 3.38], "Si66": [4.18, 7.74, 0.73], "Si72": [3.17, 3.89, 4.8], "Si74": [5.96, -0.14, 4.93], "Si75": [6.77, 2.38, 2.39], "Si79": [5.98, 5.98, 1.21], "Si80": [5.56, 5.7, 3.92], "Si84": [6.62, 8.41, 2.91], "Si89": [8.32, 4.6, 2.86], "Si91": [4.37, 3.22, 1.09], "Si97": [3.01, 5.49, 2.4], "Sr112": [6.16, 10.12, 0.56]}}]}